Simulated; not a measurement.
{"formula": "K2Cd(CN)4", "space_group": "Fd-3m", "property": "relaxed structure and ground state", "method": {"name": "BLYP", "program": "dft", "in_general": "The crystal is relaxed with density functional theory in a plane-wave PAW code, using BLYP, a GGA functional, with spin. DFT starts from a learned potential's guess (PET-MAD or PET-OMat) where that lies near the starting structure, and from the starting structure too where the guess goes far. A few collinear magnetic orders are tried wherever a moment survives, and the relaxation keeps the starting symmetry unless such an order lowers it. All this is at 0 K, for perfectly ordered crystals, without zero-point energy, spin–orbit coupling, a Hubbard U or long-range dispersion forces."}, "values": {"volume_Å3_per_atom": 26.2, "density_g_per_cm3": 1.7, "formation_energy_eV_per_atom": -0.185, "band_gap_eV": 6.11, "least_direct_gap_eV": 6.19, "magnetic_order": "none"}, "structure": {"origin_choice": 2, "cell": {"a": 13.211}, "sites": [["K", "16c", 0, 0, 0], ["Cd", "8b", 0.375, 0.375, 0.375], ["C", "32e", 0.2767, 0.2767, 0.2767], ["N", "32e", 0.2257, 0.2257, 0.2257]], "relaxed_in": "BLYP", "starting_structure": "a calculated one from the Materials Project", "before_relaxation": {"space_group": "Fd-3m", "origin_choice": 2, "cell": {"a": 13.063}, "sites": [["K", "16c", 0, 0, 0], ["Cd", "8b", 0.375, 0.375, 0.375], ["C", "32e", 0.2767, 0.2767, 0.2767], ["N", "32e", 0.2249, 0.2249, 0.2249]]}}, "notes_on_the_results": {"notes": ["Relaxed K₂Cd(CN)₄: space group Fd-3m, 22 atoms in the primitive cell, 26.20 Å³ per atom, 1.70 g/cm³", "Neighbours: K has 6 N at 3.02 Å [KN₆ octahedron, angles 77 to 103°]. Cd has 4 C at 2.25 Å [CdC₄ tetrahedron]. C has 1 N at 1.17 Å and 1 Cd at 2.25 Å (N–C–Cd 180°). N has 1 C at 1.17 Å and 3 K at 3.02 Å.", "Formation energy: −0.185 eV per atom, from bcc K (space group Im-3m), hcp Cd (space group P6_3/mmc), graphite (space group P6_3/mmc) and N₂ molecules.", "Magnetism: no moments survive from a start with parallel spins.", "Band gap (BLYP): 6.11 eV, indirect, from X to Γ. The least direct gap is 6.19 eV, at Γ."]}, "run_times": {"this_calculation": ["The learned potential PET-MAD, first guess at the structure, which DFT may not use (22 atoms): 13 s on 4 vCPUs (AMD EPYC).", "BLYP single point, 2 runs (22 atoms): 15 s (4×4×4 k-mesh) and 35 s (16 k-points, spin-polarised) on 4 vCPUs (Intel Xeon).", "BLYP relaxation (22 atoms, 16 k-points, 6 steps): 47 s on 4 vCPUs (Intel Xeon).", "BLYP single point with band energies, 2 runs (22 atoms, 16 k-points): 13 s (bands at 22 k-points) and 49 s (bands at 18 k-points) on 4 vCPUs (Intel Xeon).", "Together these used 11 vCPU-minutes."]}}